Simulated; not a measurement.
{"formula": "Ag3AlF6", "space_group": "Fm-3m", "property": "Bader charges", "method": {"name": "r²SCAN, with Bader's analysis of the density", "program": "our DFT code", "known_error": "In our tests on over 100 crystals, our DFT code's and VASP's mean charges of an element differed by 0.01 e in the median, and by about 0.3 e at most, in perchlorates, where our DFT code's match a calculation with all the electrons."}, "notes": ["A Bader charge is not an oxidation state: in a salt it's usually smaller, and in an alloy it also counts how the atoms share the space.", "Our own script averages the atoms' charges, and gives any maximum of the density on a bond between two like atoms of a non-metal or metalloid to those atoms.", "The remaining notes are on the crystal's structure and ground state.", "r²SCAN puts Cu's and Ag's filled d levels too high, so such a compound's gap is typically 1 to 2 eV too narrow, and can close."], "caution": "The crystal's structure or ground state is in some doubt; see the notes after the results.", "values": {"mean_charges_e": {"Ag": 0.82, "Al": 2.63, "F": -0.85}, "mean_basin_volumes_Å3": {"Ag": 19.5, "Al": 2.9, "F": 12.9}}, "structure": {"cell": {"a": 8.214}, "sites": [["Ag", "4a", 0, 0, 0], ["Ag", "8c", 0.25, 0.25, 0.25], ["Al", "4b", 0.5, 0.5, 0.5], ["F", "24e", 0.2821, 0, 0]], "relaxed_in": "r²SCAN", "starting_structure": "a calculated one from the Open Quantum Materials Database"}, "ground_state": {"method": "r²SCAN", "program": "our DFT code", "energy_above_hull_meV_per_atom": 96, "magnetic_order": "none"}, "notes_on_the_results": {"notes": ["The remaining notes are on the crystal's structure and ground state.", "Another structure of this formula, one from OQMD in space group C2/m, lies 96 meV per atom below the crystal."]}, "run_times": {"this_property": ["Our DFT code, r²SCAN single point with Bader charges (10 atoms, 7×7×7 k-mesh): 7 s on 4 vCPUs (Intel Xeon)."]}}